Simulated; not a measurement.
{"series": "the step X–H + H in a bond of the channel → bare X + H₂, in a cell of charge +1 (X is the site's own atom), at the dangling bonds in a stack of Si₂N₂O on Si(001)", "what_changes": "the site", "about": "These values are gathered from the members' own records, and the series may have further members that aren't given here. A pair of members is compared in the methods that have both. The methods disagree on it if two put it in opposite orders, each by more than any stated margin, and it's otherwise too close to tell if one is within that margin. Signs are counted likewise. A percentage is null where the mean size is within the margin. Agreement between methods doesn't show that they're right.", "quantities": [{"quantity": "the barrier from the start, in eV", "methods_and_checks": ["Plane-wave PAW DFT, with waves that fade out about a cutoff of 510 eV and end at 561, the one k-point (¼, ¼, ¼) and 0.01 eV of Gaussian smearing. A learned potential proposed each route, and r²SCAN and HSE06 each relaxed its ends and its elastic band, unless a member's note says otherwise. The other hybrids are single points on HSE06's path, and the other functionals on r²SCAN's. Each member has its own lowest route, so the partner atoms can differ, as well as what the series changes. A route has a start and an end. Each is this route's own local minimum, with the reactants or the products side by side, and their lowest form can lie well under it. A site alone was relaxed once from the clean stack's structure, with no search for lower forms. Against 10 measured activation energies of H₂'s reaction with dangling bonds and of the H's loss, with zero-point terms, HSE06 was 0.35 eV off on average (16% of their size). That missed our marks, but beat predicting no change between like cases. The others' mean misses were: HISS 0.36 eV (17%), r²SCAN 0.39 eV (18%). At the Si and Ge of a channel, its barriers counted from H₂ in the gas were on average 0.33 eV too low (21%), and its energies to free an H atom 0.48 eV too high (18%). Some of the measured barriers count from H₂ dissolved in the oxide, which could move that first error by 0.1 eV (6%) either way. Those are all in Si, SiGe, SiC or SiO₂, and no other material's, passivant's or step's energy was checked."], "members": [{"member": "a dangling bond on N, backed by two Si, at H174, 0.9 Å into the amorphous Si₂N₂O from interface 1, Si(001) under Si₂N₂O", "note": "In HSE06 N173 doesn't end bare, but bonded to Si116 too. In HSE06 and r²SCAN the program warned that an end may lie above its minimum, which would make the barrier from it too low. In HSE06 the path passes a well of at least 0.84 eV, so it is more than one step, and only one of its tops was climbed. In HSE06 the path dips at least 0.11 eV under its start on that side of the top, so the barrier from that dip is higher. In r²SCAN the path passes a well of at least 0.41 eV, so it is more than one step, and only one of its tops was climbed."}, {"member": "a dangling bond on Si, backed by three Si, at H120, 1.0 Å into the Si from interface 2, Si(001) under Si₂N₂O", "note": "In HSE06 and r²SCAN the end's H₂ is stretched, so it is bound to the site and not free. In r²SCAN another route's start, with the reactants placed otherwise, lies 0.46 eV under this one's, so the barrier from there is that much higher.", "HSE06": 0.78, "HISS": 0.92, "r²SCAN": 0.76}]}, {"quantity": "the reverse barrier, in eV", "methods_and_checks": ["Plane-wave PAW DFT, with waves that fade out about a cutoff of 510 eV and end at 561, the one k-point (¼, ¼, ¼) and 0.01 eV of Gaussian smearing. A learned potential proposed each route, and r²SCAN and HSE06 each relaxed its ends and its elastic band, unless a member's note says otherwise. The other hybrids are single points on HSE06's path, and the other functionals on r²SCAN's. Each member has its own lowest route, so the partner atoms can differ, as well as what the series changes. A route has a start and an end. Each is this route's own local minimum, with the reactants or the products side by side, and their lowest form can lie well under it. A site alone was relaxed once from the clean stack's structure, with no search for lower forms. Against 10 measured activation energies of H₂'s reaction with dangling bonds and of the H's loss, with zero-point terms, HSE06 was 0.35 eV off on average (16% of their size). That missed our marks, but beat predicting no change between like cases. The others' mean misses were: HISS 0.36 eV (17%), r²SCAN 0.39 eV (18%). At the Si and Ge of a channel, its barriers counted from H₂ in the gas were on average 0.33 eV too low (21%), and its energies to free an H atom 0.48 eV too high (18%). Some of the measured barriers count from H₂ dissolved in the oxide, which could move that first error by 0.1 eV (6%) either way. Those are all in Si, SiGe, SiC or SiO₂, and no other material's, passivant's or step's energy was checked."], "members": [{"member": "a dangling bond on N, backed by two Si, at H174, 0.9 Å into the amorphous Si₂N₂O from interface 1, Si(001) under Si₂N₂O", "note": "In HSE06 N173 doesn't end bare, but bonded to Si116 too. In HSE06 and r²SCAN the program warned that an end may lie above its minimum, which would make the barrier from it too low. In HSE06 the path passes a well of at least 0.84 eV, so it is more than one step, and only one of its tops was climbed. In HSE06 the path dips at least 0.11 eV under its start on that side of the top, so the barrier from that dip is higher. In r²SCAN the path passes a well of at least 0.41 eV, so it is more than one step, and only one of its tops was climbed.", "HSE06": 1.11, "HISS": 1.25, "r²SCAN": 1.23}, {"member": "a dangling bond on Si, backed by three Si, at H120, 1.0 Å into the Si from interface 2, Si(001) under Si₂N₂O", "note": "In HSE06 and r²SCAN the end's H₂ is stretched, so it is bound to the site and not free. In r²SCAN another route's start, with the reactants placed otherwise, lies 0.46 eV under this one's, so the barrier from there is that much higher.", "HSE06": 0.3, "HISS": 0.37, "r²SCAN": 0.24}], "agreement": {"margin": 0.05, "all methods": {"on_each_member's_sign": {"agree": 2, "disagree": 0}, "on_each_pair's_order": {"agree": 1, "disagree": 0}}, "HISS against HSE06": {"on_each_member's_sign": {"agree": 2, "disagree": 0}, "on_each_pair's_order": {"agree": 1, "disagree": 0}, "mean_difference": 0.105, "mean_absolute_difference_as_percent_of_the_mean_size": 14.9, "mean_absolute_difference_in_changes_between_members_as_percent_of_their_mean_size": 8.6}, "r²SCAN against HSE06": {"on_each_member's_sign": {"agree": 2, "disagree": 0}, "on_each_pair's_order": {"agree": 1, "disagree": 0}, "mean_difference": 0.03, "mean_absolute_difference_as_percent_of_the_mean_size": 12.8, "mean_absolute_difference_in_changes_between_members_as_percent_of_their_mean_size": 22.2}}}, {"quantity": "the reaction energy, in eV", "methods_and_checks": ["Plane-wave PAW DFT, with waves that fade out about a cutoff of 510 eV and end at 561, the one k-point (¼, ¼, ¼) and 0.01 eV of Gaussian smearing. A learned potential proposed each route, and r²SCAN and HSE06 each relaxed its ends and its elastic band, unless a member's note says otherwise. The other hybrids are single points on HSE06's path, and the other functionals on r²SCAN's. Each member has its own lowest route, so the partner atoms can differ, as well as what the series changes. A route has a start and an end. Each is this route's own local minimum, with the reactants or the products side by side, and their lowest form can lie well under it. A site alone was relaxed once from the clean stack's structure, with no search for lower forms. Against 10 measured activation energies of H₂'s reaction with dangling bonds and of the H's loss, with zero-point terms, HSE06 was 0.35 eV off on average (16% of their size). That missed our marks, but beat predicting no change between like cases. The others' mean misses were: HISS 0.36 eV (17%), r²SCAN 0.39 eV (18%). At the Si and Ge of a channel, its barriers counted from H₂ in the gas were on average 0.33 eV too low (21%), and its energies to free an H atom 0.48 eV too high (18%). Some of the measured barriers count from H₂ dissolved in the oxide, which could move that first error by 0.1 eV (6%) either way. Those are all in Si, SiGe, SiC or SiO₂, and no other material's, passivant's or step's energy was checked."], "members": [{"member": "a dangling bond on N, backed by two Si, at H174, 0.9 Å into the amorphous Si₂N₂O from interface 1, Si(001) under Si₂N₂O", "note": "In HSE06 N173 doesn't end bare, but bonded to Si116 too. In HSE06 and r²SCAN the program warned that an end may lie above its minimum, which would make the barrier from it too low. In HSE06 the path passes a well of at least 0.84 eV, so it is more than one step, and only one of its tops was climbed. In HSE06 the path dips at least 0.11 eV under its start on that side of the top, so the barrier from that dip is higher. In r²SCAN the path passes a well of at least 0.41 eV, so it is more than one step, and only one of its tops was climbed.", "HSE06": 0.55, "HISS": 0.64, "r²SCAN": 0.55}, {"member": "a dangling bond on Si, backed by three Si, at H120, 1.0 Å into the Si from interface 2, Si(001) under Si₂N₂O", "note": "In HSE06 and r²SCAN the end's H₂ is stretched, so it is bound to the site and not free. In r²SCAN another route's start, with the reactants placed otherwise, lies 0.46 eV under this one's, so the barrier from there is that much higher.", "HSE06": 0.47, "HISS": 0.55, "r²SCAN": 0.52}], "agreement": {"margin": 0.05, "all methods": {"on_each_member's_sign": {"agree": 2, "disagree": 0}, "on_each_pair's_order": {"agree": 0, "disagree": 0, "too_close_to_tell": 1}}, "HISS against HSE06": {"on_each_member's_sign": {"agree": 2, "disagree": 0}, "on_each_pair's_order": {"agree": 1, "disagree": 0}, "mean_difference": 0.085, "mean_absolute_difference_as_percent_of_the_mean_size": 16.7, "mean_absolute_difference_in_changes_between_members_as_percent_of_their_mean_size": 12.5}, "r²SCAN against HSE06": {"on_each_member's_sign": {"agree": 2, "disagree": 0}, "on_each_pair's_order": {"agree": 0, "disagree": 0, "too_close_to_tell": 1}, "mean_difference": 0.025, "mean_absolute_difference_as_percent_of_the_mean_size": 4.9, "mean_absolute_difference_in_changes_between_members_as_percent_of_their_mean_size": 62.5}}}]}